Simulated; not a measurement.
{"formula": "BaAg2RuF8", "space_group": "P2/m", "property": "Mössbauer parameters", "of": {"nucleus": "99Ru"}, "method": {"name": "r²SCAN", "program": "dft", "known_error": "In our tests its isomer shifts missed 11 measured ones by 0.06 mm/s on average, of a range of 1.9."}, "notes": ["The parameters are for atoms at rest. Velocities are for the γ ray of 89.4 keV. The coupling is eQVzz, for the excited level's tabulated quadrupole moment Q of +231 mb (Stone, IAEA, INDC(NDS)-0833, 2021).", "The hyperfine field rests on the calculated magnetic order, leaves out its orbital and dipolar parts, which can be as large, and isn't given as a value. In our tests on two oxides, with parallel spins, it was 0.9 and 2.9 times the measured one.", "The isomer shift is against Ru metal, from the density at the nucleus by a straight line that is fitted to the measured shifts of 11 sites. Four of those are complex ions, which we calculated in salts of our own choice. We haven't compared this nucleus's calculated couplings with measured ones.", "The gradients are those of the magnetic state, whose order, uneven filling of the orbitals or slight distortion can give a site a gradient or an asymmetry that the structure's symmetry forbids.", "The gradient at Ru depends on how its open d shell is filled, which spin–orbit coupling, left out here, can change. In our tests on four salts of Fe with nearly degenerate d orbitals, the splittings were mostly 1.6 to 3 times too large.", "The remaining notes are on the crystal's structure and ground state.", "r²SCAN can choose the wrong magnetic order, or give one to a crystal that really has none."], "caution": "The crystal's structure or ground state is in some doubt; see the notes after the results.", "values": {"sites": {"Ru": {"isomer_shift_mm_per_s": -0.38, "quadrupole_coupling_mm_per_s": 1.46, "Vzz_1e21_V_per_m2": 18.8, "asymmetry": 0.41, "Vzz_axis": "at 15° to its shortest bond (to F)", "contact_hyperfine_field_T": null}}}, "structure": {"cell": {"a": 4.468, "b": 7.69, "c": 5.519, "beta": 95.63}, "sites": [["Ag", "2i", 0, 0.253, 0], ["Ba", "1g", 0.5, 0, 0.5], ["Ru", "1h", 0.5, 0.5, 0.5], ["F", "2m", 0.0216, 0, 0.7555], ["F", "2n", 0.1402, 0.5, 0.2875], ["F", "4o", 0.3828, 0.3112, 0.7094]], "relaxed_in": "r²SCAN", "starting_structure": "a calculated one from the Alexandria database"}, "ground_state": {"method": "r²SCAN", "program": "dft", "energy_above_hull_meV_per_atom": 63, "magnetic_order": "antiferromagnetic", "kind_of_order_is_decided_in_this_method": false}, "notes_on_the_results": {"notes": ["At Ru the calculation gives a contact hyperfine field of size 41.1 T.", "By Löwdin's projections, Ru's d orbitals hold 5.88 electrons, and dxy + dx²−y² − (dxz + dyz)/2 − dz² is +0.70, with z along the axis of Vzz. These counts move charge from anions to cations, so they compare only between sites with like neighbours, and to about 0.03 electron. A positive imbalance makes Vzz more positive, but uneven p orbitals, which aren't counted, often outweigh it.", "The remaining notes are on the crystal's structure and ground state.", "The magnetic order is undecided, since the lowest states are too close to rank with confidence.", "The gap depends on the order: in r²SCAN and on the same k-points, another state, with a net moment of 2.0 μB per formula unit, has a gap that is 0.18 eV narrower.", "Without a U, the gap in r²SCAN of a compound with moments on an open d shell can be several times too narrow.", "The ground state leaves out spin–orbit coupling, which is strong on Ru, and can change or remove the moments, and with them the order and any gap."]}, "run_times": {"this_property": ["r²SCAN single point with electric field gradients (24 atoms, 112 k-points, spin-polarised): 53 s on 16 vCPUs (AMD EPYC).", "r²SCAN single point (24 atoms, 112 k-points, spin-polarised): 46 s on 16 vCPUs (AMD EPYC).", "Together these used 26 vCPU-minutes."]}}